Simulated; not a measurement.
{"formula": "Ca2Y3Mg2", "space_group": "Cmmm", "property": "magnetic ground state among collinear orders", "method": {"name": "r²SCAN", "program": "dft", "known_error": "On metals with no moment on V to Ni or in an f shell in our tests, it told rightly whether a magnet has a net moment or is an antiferromagnet in 4 of 7, gave moments to 7 of 18 that have no magnetic order, and made weak magnets' moments several times too large. Its competing phases and elements may have used any of our builds. Put on one zero, their energies agreed within 0.13 meV per atom in nine of ten, but about one magnetic run in fifty ended in another state."}, "notes": ["The moments are spins alone, and a site's is that within a sphere whose radius is about 0.4 of its atom's shortest bond.", "A label such as Y1 counts that element's sites, in the structure's order.", "The polarisation is averaged over about 0.1 eV."], "caution": "Some of these results are doubtful; see the notes after them.", "structure": {"cell": {"a": 3.841, "b": 32.317, "c": 3.721}, "sites": [["Ca", "4i", 0, 0.1987, 0], ["Y", "2c", 0.5, 0, 0.5], ["Y", "4i", 0, 0.0738, 0], ["Mg", "4j", 0, 0.3668, 0.5]], "relaxed_in": "r²SCAN", "starting_structure": "a calculated one from the Alexandria database"}, "values": {"magnetic_order": "ferromagnetic", "kind_of_order_is_decided_in_this_method": false, "net_moment_μB_per_formula_unit": 0.34, "magnetisation_T": 0.017, "site_moments_μB": {"Y1": 0.09, "Y2": 0.04}, "spin_polarisation_at_fermi_level_percent": 10}, "ground_state": {"method": "r²SCAN", "program": "dft", "energy_above_hull_meV_per_atom": 78}, "notes_on_the_results": {"notes": ["The magnetic order is undecided, since the lowest states are too close to rank with confidence. One of them has no moments, and the values are for another. DFT often gives a metal weak moments that the real one lacks, so this one's may not be real.", "No state is clearly lower than this one, of those found from seven collinear starts. With the full k-points, and relaxed only where that promised a gain, the best other state, which has no moments, lies 1.5 meV per magnetic atom higher. Most of the moment lies outside the spheres of the atoms that count as magnetic, so these energies aren't couplings between those atoms' spins. One rougher run, whose opposed spins are slight within the atomic spheres, ended 0.4 meV per magnetic atom above parallel spins, and isn't counted among the other states. The atoms that count as magnetic here are 1/3 of the Y."]}}